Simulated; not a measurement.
{"formula": "Zr2RhZn2In6", "space_group": "P4/mmm", "property": "optical response and colour of a metal", "method": {"name": "r²SCAN", "program": "dft", "known_error": "In our tests on 21 metals, its reflectance near 633 nm missed the measured one by 4 percentage points in the median, but by 19 to 28 in copper, TiN and AuAl₂, and in an earlier test by 38 in VN."}, "notes": ["The spectrum is that of independent particles, without local fields or spin–orbit coupling. The free electrons' damping isn't calculated, but taken as 0.1 eV. The transitions between bands are smeared by 0.1 eV, and their lifetimes, which would smooth peaks and dips, are left out.", "A reflectance is a flat surface's at normal incidence, and the colour is that of its mirror reflection in daylight. They and ε are means over polarisations. The film is free-standing and has that mean ε, and the sunlight is AM1.5G. The sphere is far smaller than the wavelength, and a value for a range is a mean over photon energy.", "The lowest plasmon is taken as the first energy at which ε₁ rises through zero with an ε₂ under 2, or under 5 if that zero is sharp. The strongest peak of energy loss can lie far higher. Over 8 eV ε₁ often grazes zero, so the plasmon can be many eV wide, and another zero could have counted. Its energy hasn't been tested against measurement."], "values": {"unscreened_plasma_energy_of_free_electrons_eV": 4.47, "least_unscreened_plasma_energy_over_polarisations_eV": 3.75, "polarisation_of_plasmon_and_onset": "across c", "lowest_plasmon_eV": 13.02, "interband_onset_eV": null, "reflectance_percent": {"450 nm": 55, "550 nm": 54, "633 nm": 52, "650 nm": 52}, "permittivity_at_633_nm": {"ε1": 5.9, "ε2": 23}, "interband_ε2": {"0.5 eV": 20, "0.75 eV": 23, "1 eV": 30, "1.25 eV": 22, "1.5 eV": 22, "2 eV": 23, "3 eV": 16, "5 eV": 11}, "colour_CIELAB": {"L*": 78, "a*": 0, "b*": -1, "C*": 1}, "sunlight_absorbed_by_an_opaque_piece_percent": 44, "daylight_through_a_10_nm_film_percent": 19, "width_of_hyperbolic_range_eV": 0.0, "absorption_of_a_small_sphere_in_water_um2_per_um3": {"400 to 700 nm": 12, "700 to 1350 nm": 5.4}, "mean_interband_ε2_from_800_to_2500_nm": 24}, "structure": {"cell": {"a": 4.407, "c": 11.49}, "sites": [["Zr", "2g", 0, 0, 0.3247], ["Rh", "1a", 0, 0, 0], ["Zn", "2e", 0, 0.5, 0.5], ["In", "2h", 0.5, 0.5, 0.336], ["In", "4i", 0, 0.5, 0.1349]], "relaxed_in": "r²SCAN", "starting_structure": "a calculated one, made by putting other elements into a structure from the Materials Project or the Crystallography Open Database and relaxing it with the learned potential PET-OMat"}, "ground_state": {"method": "r²SCAN", "program": "dft", "energy_above_hull_meV_per_atom": 13, "magnetic_order": "none"}, "notes_on_the_results": {"notes": ["The free electrons' plasma energy is 4.47 eV (4.8 across c and 3.8 along c). The plasmon is given for light polarised across c, where the crystal conducts best. That polarisation's ε₁ first rises through zero at 0.96 eV, but with an ε₂ of 24 that is too damped to count as a plasmon. The lowest zero that is sharp, or has little loss, is the plasmon at 13.02 eV.", "Up to 8 eV, the mean ε₂ of the transitions between bands has a local peak of 30 at 1.0 eV. For light polarised across c, the ε₂ of the transitions between bands is already over 1 at 0.3 eV, the lowest energy that is looked at, so no onset is given. A clear window, in which it stays under 1 just above the plasmon, is looked for only where the plasmon lies under 5 eV.", "At 633 nm, depending on the polarisation, it reflects 51% across c and 55% along c, a contrast of 3 points by the unrounded values.", "The absorption of a small sphere of it in water has no strong, clear peak between 0.5 and 5 eV, but rises to 50 μm² per μm³ by 5 eV. The sphere's plasmon needs ε₁ near −3.5 and a small ε₂.", "From 0.62 eV to 0.96 eV, ε₁ is negative for one polarisation and positive for another, and that is the widest of several such stretches. But to count as hyperbolic it has to be larger in size than ε₂ in both, and no such range is 0.05 eV wide. Within that stretch it comes nearest at 0.78 eV, where ε is −12 + 25i across c and 15 + 33i along c."]}, "run_times": {"this_property": ["r²SCAN single point with independent-particle optics (11 atoms, 256 k-points, 128-point k-mesh for the optics, 154 bands, k·p interpolation between the k-points): 1.7 min on 4 vCPUs (AMD EPYC)."]}}